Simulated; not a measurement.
{"formula": "YMg2SnN", "space_group": "P4/mmm", "property": "orbital make-up of the electronic states", "method": {"name": "r²SCAN, with Löwdin's projections of the states", "program": "our DFT code", "known_error": "In our tests on 61 crystals, our DFT code and VASP agreed within 0.05 eV on a centre and 1 point on a share nine times in ten, but another choice of orbitals often changes a share by 10 to 60% of itself, and typically moves a centre by 0.1 eV, or by 0.3 for an early metal's d and 0.7 for a metal's p."}, "notes": ["Our DFT code projects the states on free atoms' orbitals, made orthogonal by Löwdin's method, and our own script averages over energy, so counts and shares are approximate.", "A shell's centre is the mean energy of the middle 80% of its filled states, over all its element's atoms, and its marks are the means around their 10% and 90% points. Its count includes its share of the bonds, so a formally empty shell has one too.", "What a shell has below the lowest energy that is counted, as in the 2s bands of N, O and F, is left out, so its count can be short.", "Energies are from the Fermi level, and states are counted down to −12 eV, or −17 for Sn 5s. A shell may have gaps between its marks, so its centre is a mean and needn't be a level. Weight in a distant band can pull a mark far out, and the centre too.", "Densities of states are of both spins, and are converged to about 5%, except beside narrow peaks and in dips. Those at the Fermi level are averaged over about 0.1 eV, so beside a steep edge they take in its tail.", "The rest of the states lies in shells that aren't named, such as most elements' outer s, or in no orbital, as between the atoms. Most metals' empty p shells aren't projected on, so their neighbours' counts and shares take in part of that weight.", "The d shell of Y is wide enough to take in part of the neighbours' states, so its weight in the filled states and at the Fermi level can be too high.", "These states are calculated without spin–orbit coupling, which would split Sn 5p."], "caution": "The crystal's structure or ground state is in some doubt; see the notes after the results.", "values": {"filled_shells": {"Y 4d": {"electrons_per_atom": 2.2, "centre_eV": -3.3, "lower_mark_eV": -6.9, "upper_mark_eV": -1.4}, "Sn 5s": {"electrons_per_atom": 1.5, "centre_eV": -8.08, "lower_mark_eV": -8.8, "upper_mark_eV": -5.1}, "Sn 5p": {"electrons_per_atom": 3.8, "centre_eV": -2.6, "lower_mark_eV": -5.0, "upper_mark_eV": -1.3}, "N 2p": {"electrons_per_atom": 4.7, "centre_eV": -4.01, "lower_mark_eV": -5.4, "upper_mark_eV": -2.1}}, "states_at_the_fermi_level_per_eV_per_atom": 0.043, "mean_states_per_eV_per_atom_in_ranges_from_the_fermi_level": {"−1.5 to 0 eV": 0.13, "−0.3 to 0 eV": 0.021, "0 to 0.3 eV": 0.092, "0 to 1.5 eV": 0.32}, "shares_at_the_fermi_level_percent": {"Sn 5p": 57, "Y 4d": 21, "N 2p": 3, "Sn 5s": 1, "the rest": 17}, "states_at_the_fermi_level_per_eV_per_atom_of_its_element": {"Y 4d": 0.045, "Sn 5s": 0.003, "Sn 5p": 0.12, "N 2p": 0.007}}, "structure": {"cell": {"a": 4.414, "c": 4.745}, "sites": [["Y", "1a", 0, 0, 0], ["Mg", "2e", 0, 0.5, 0.5], ["Sn", "1c", 0.5, 0.5, 0], ["N", "1b", 0, 0, 0.5]], "relaxed_in": "r²SCAN", "starting_structure": "a calculated one from the Alexandria database"}, "ground_state": {"method": "r²SCAN", "program": "our DFT code", "energy_above_hull_meV_per_atom": 46, "magnetic_order": "none"}, "notes_on_the_results": {"notes": ["Within 1.5 eV of the Fermi level the density of states, per eV and atom and averaged over about 0.1 eV, is highest (0.68) at the lower end of that range. Within 1.5 eV of the Fermi level it is lowest (0.022) at −0.10 eV.", "The remaining notes are on the crystal's structure and ground state.", "The ground state's bands, in r²SCAN, touch or overlap only slightly, and that functional can close a real gap."]}, "run_times": {"this_property": ["Our DFT code, r²SCAN single point with density of states (5 atoms, 8×8×8 k-mesh, 3,150-point k-mesh for the density of states): 22 s on 4 vCPUs (AMD EPYC)."]}}